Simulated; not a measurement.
{"title": "Later ligand exchange, on hydroxylated monoclinic HfO₂(-111), with 2.3 terminal OH and 2.3 bridging OH per nm²: first HfBr₄ binds at O–H and loses Br as HBr; and in this step the grafted group loses Br as HBr to another O–H", "sort": "later ligand exchange", "process": "Steps of this sort occur in a precursor's half-cycle of atomic layer deposition. These molecules and this surface are one of many combinations that were calculated for comparison, and need not be a working process.", "equation": "O–H* + O–HfBr₃* → (O)₂HfBr₂* + HBr", "notation": "A star marks what is bound to the surface. The atoms before a grafted atom count the surface's hydrogens that its ligands have taken, and it may be bonded to more.", "surface": "hydroxylated monoclinic HfO₂(-111), with 2.3 terminal OH and 2.3 bridging OH per nm², carrying the product of O–H* + HfBr₄ → O–HfBr₃* + HBr. Its Hf atom is bonded to two O and one OH of the face's own", "molecules": ["HfBr₄, hafnium tetrabromide", "HBr, hydrogen bromide"], "series": [{"series": "on several surfaces: first HfBr₄ binds at X–H and loses Br as HBr; and in this step the grafted group loses Br as HBr to another X–H", "what_changes": "the surface", "here": "hydroxylated monoclinic HfO₂(-111), with 2.3 terminal OH and 2.3 bridging OH per nm²"}, {"series": "on hydroxylated monoclinic HfO₂(-111), with 2.3 terminal OH and 2.3 bridging OH per nm²: first HfL₄ binds at O–H and loses L as HL; and in this step the grafted group loses L as HL to another O–H", "what_changes": "the ligand L", "here": "Br"}, {"series": "on hydroxylated monoclinic HfO₂(-111), with 2.3 terminal OH and 2.3 bridging OH per nm²: HfBr₄ loses one Br after another, the first as it arrives from the gas", "what_changes": "the number of ligands already lost", "here": 1}], "method": {"slab": "The slab was cut from the bulk crystal, with 3 trilayers, of which the lowest is held. Water was split on it, at places that were sought with the learned potential PET-MAD and ranked in r²SCAN+rVV10. Its back has the same ending, which is held too. The cell has r²SCAN+rVV10's own lattice constants. A terminal OH can lean over to bridge two Hf at almost no change of energy, so an adsorbate can move it. On the like face of ZrO₂ every OH is bridging. For this record DFT relaxed all but the 45 held atoms of the slab's 129 (Hf₃₇H₁₁O₇₈Br₃), in a periodic cell of 11.87 by 12.09 Å at 114° (1.31 nm²) that is 27.5 Å high.", "dft": "Plane-wave PAW DFT in our DFT code, with a cutoff of 540 eV (around which the plane waves fade out), the Γ point alone, Gaussian smearing of 0.01 eV and a dipole correction. Each gas is one molecule in a box, at the same cutoff. Structures were converged on r²SCAN+rVV10's own forces, to 0.03 eV/Å unless a doubt says otherwise, by our optimiser, in which a learned potential only chooses the next point. Each energy is then a single point with a search for lower electronic states, magnetic ones included. The values in HSE06-D3(BJ), rev-vdW-DF2, RPBE and ωB97M-V are such single points on r²SCAN+rVV10's structures, and not those methods' own minima or saddles. RPBE has no dispersion term, so can put a state that dispersion binds, as it does a large adsorbed molecule, far too high.", "search": "Paths were searched with the potential PET-MAD (PET-MAD-S 1.6, learned from r²SCAN without spin), with D3(BJ) added. From 18 choices of reacting atoms it relaxed 206 poses with the bonds half made, tried to climb from 32 of them to saddles, and drove the bonds from 20 other starts, and found 20 paths, repeats included. The choices were of these sorts: at an OH bonded to two Hf, with that group's own hydrogen; at an OH bonded to one Hf, with that group's own hydrogen; at an O atom bonded to three Hf, with the proton of a neighbour, an OH bonded to one Hf; with the proton of an OH bonded to one Hf, the Hf keeping the bonds that it has; with the proton of an OH bonded to two Hf, the Hf keeping the bonds that it has. A second learned potential made 165 further searches for saddles. 6 of the lowest paths were then tried in DFT. The record gives one that runs downhill from the gas if there is one, and otherwise the lowest, preferring those without side reactions. Each saddle has a negative curvature in DFT, and was followed down on both sides. A lower path, or another reaction altogether, may exist.", "zero_point_terms": "They are harmonic, from the vibrations of 14 atoms at and around the reacting bonds, with all the others held. Each is for r²SCAN+rVV10's own states, and needn't suit a method whose value is between others.", "warnings": "The optimiser's points go through the program's interface for dynamics, which can warn of a trajectory's energy whenever the search jumps to an unrelated structure. A real change of electronic state at a given structure shows against its single point, and is then listed as a doubt."}, "known_errors": ["This sort of step missed our check against measurements. Against 4 measured apparent activation energies, of silanes with silica's OH and of water with Al–CH₃, with zero-point terms added, r²SCAN+rVV10 was off by 0.27 eV on average (31% of their mean size), and too low in 2. On the same structures the error was 0.26 eV (30%) in HSE06-D3(BJ), 0.28 eV (33%) in rev-vdW-DF2, 0.48 eV (56%) in RPBE. Of 5 differences over 0.3 eV between those cases, r²SCAN+rVV10 had the right sign in 3, and was off by 0.45 eV (55%) on average. One reference was measured in supercritical CO₂, and one is our slope through two measured rates. No barrier of a metal precursor, or on a nitride, was checked. As a rough test of energies, one molecule's ligand exchanges in r²SCAN+rVV10 released this share of a whole cycle's measured heat, which includes the film's condensation: 72% for Al₂O₃.", "In 97 random steps of this kind, searched with one potential, a second search with twice the tries found a path more than 0.1 eV lower, or one with no barrier, in 16, where barriers averaged 0.9 eV. Three slower ones hadn't ended, and neither search can find a mechanism that wasn't among its routes.", "On our structures, mostly of non-metals, VASP's single points repeated 133 of r²SCAN+rVV10's barriers to 0.008 eV on average (1% of their mean size), and 159 reaction energies to 0.012 eV (1%). A finer k-mesh moved such values by under 0.01 eV on average (under 1%), and by 0.17 eV at most.", "Energies are electronic ones, extrapolated to no smearing, with no zero-point, thermal or entropy terms and no spin–orbit coupling. They hold for this slab and coverage, and the slab's size wasn't varied for this case."], "doubts": ["Some of these results are doubtful; see the notes after them."], "reacting_bonds": {"site_and_mechanism": "with the proton of an OH bonded to one Hf, the Hf keeping the bonds that it has", "bonds_to_form": ["H124–Br128"], "bonds_to_break": ["O121–H124"], "bonds_free_to_break_or_stay": ["Hf107–Br128", "Hf126–Br128"]}, "outcome": "One saddle was found on the path. The path's largest rise is from the surface before the step to the products apart.", "values": [{"quantity": "barrier"}, {"quantity": "reverse barrier"}, {"quantity": "largest rise", "definition": "Each method's own largest rise from one state to a later one, between the reactants and the products, among the states that it calculated. In r²SCAN+rVV10 it's from the surface before the step to the products apart.", "eV": {"r²SCAN+rVV10": 2.54, "HSE06-D3(BJ)": 2.63, "rev-vdW-DF2": 2.21, "RPBE": 1.5, "ωB97M-V": 2.68}, "agreement": "The slab's 4 methods with dispersion span 0.47 eV, or 19% of r²SCAN+rVV10's value.", "zero_point_term_to_add_eV": {"r²SCAN+rVV10": -0.17}}, {"quantity": "reaction energy", "definition": "The energy of the products apart less that of the surface before the step. It's negative where the step releases energy. The surface after was relaxed from this path's end, and may not be in its lowest form.", "eV": {"r²SCAN+rVV10": 2.54, "HSE06-D3(BJ)": 2.63, "rev-vdW-DF2": 2.21, "RPBE": 1.43, "ωB97M-V": 2.68}, "agreement": "The slab's 4 methods with dispersion agree on the sign, and span 0.47 eV, or 19% of r²SCAN+rVV10's value. RPBE, without dispersion, has the same sign as r²SCAN+rVV10.", "zero_point_term_to_add_eV": {"r²SCAN+rVV10": -0.17}}, {"quantity": "reaction energy to the lowest product found", "definition": "The same equation's energy, to the lowest product of a separate search over sites and conformers, which a learned potential proposed and DFT relaxed. No path to that product was calculated. This case's series take this value. Its route or site, before it relaxed: at an OH bonded to two Hf, with that group's own hydrogen. In it O122 is bonded to Hf126 and Hf99; Hf126 is bonded to O122, O117, O114, Br128 and Br129.", "eV": {"r²SCAN+rVV10": 1.91, "HSE06-D3(BJ)": 1.99, "rev-vdW-DF2": 1.63, "RPBE": 0.94, "ωB97M-V": 2.03}, "agreement": "The slab's 4 methods with dispersion agree on the sign, and span 0.40 eV, or 21% of r²SCAN+rVV10's value. RPBE, without dispersion, has the same sign as r²SCAN+rVV10."}, {"quantity": "reaction energy before anything leaves", "definition": "The energy of the path's end less that of the surface before the step.", "eV": {"r²SCAN+rVV10": 1.9, "HSE06-D3(BJ)": 1.96, "rev-vdW-DF2": 1.69, "RPBE": 1.41, "ωB97M-V": 2.16}, "agreement": "The slab's 4 methods with dispersion agree on the sign, and span 0.47 eV, or 25% of r²SCAN+rVV10's value. RPBE, without dispersion, has the same sign as r²SCAN+rVV10.", "zero_point_term_to_add_eV": {"r²SCAN+rVV10": -0.14}}, {"quantity": "desorption energy of what leaves", "definition": "The energy of the products apart less that of the path's end. It includes the surface's relaxation afterwards, and no barrier to it was searched for.", "eV": {"r²SCAN+rVV10": 0.63, "HSE06-D3(BJ)": 0.66, "rev-vdW-DF2": 0.52, "RPBE": 0.01, "ωB97M-V": 0.51}, "agreement": "The slab's 4 methods with dispersion agree on the sign, and span 0.15 eV, or 24% of r²SCAN+rVV10's value.", "zero_point_term_to_add_eV": {"r²SCAN+rVV10": -0.03}}], "states": {"about": "All of these are r²SCAN+rVV10's, unless a key names another method. An atom's number is its place in the cell, and a bonded neighbour is any atom within about 1.3 times the sum of the covalent radii, which at a saddle can be a mere contact. Energies count from the surface before the step, with any arriving gas far away. An imaginary wavenumber is from DFT's curvature along a direction that the optimiser's model gave, so its size is a lower limit. Stiff vibrations are the harmonic ones above 1300 cm⁻¹, of the atoms around the reacting bonds alone. A slab's gap and edges are those of the whole thin slab at its k-points, surface states and underside included, so they aren't the material's own. Where a molecule has no bound empty level, its LUMO is a state of its box. The dipole is the whole cell's, and is positive where its positive end is on top.", "in_order": [{"state": "the surface before the step", "is": "a minimum", "energy_eV": 0.0, "lengths_Å": {"H124–Br128": 4.18, "O121–H124": 0.96, "Hf107–Br128": 2.88, "Hf126–Br128": 2.88}, "stiff_vibrations_per_cm": [3626, 3682, 3751], "bonded_neighbours_Å": {"Hf107": "O83 2.05, O96 2.05, O85 2.12, O116 2.14, O109 2.15, O114 2.52, Br128 2.88", "O121": "H124 0.96, Hf98 1.97", "H124": "O121 0.96", "Hf126": "O117 1.98, O122 2.09, O114 2.12, Br127 2.50, Br129 2.73, Br128 2.88", "Br128": "Hf126 2.88, Hf107 2.88"}, "bader_charges_e": {"Hf107": 2.72, "O121": -1.25, "H124": 0.58, "Hf126": 2.53, "Br128": -0.68}, "gap_eV": {"r²SCAN+rVV10": 4.37, "HSE06-D3(BJ)": 5.32}, "band_edges_from_the_vacuum_eV": {"r²SCAN+rVV10": {"highest_filled": -7.51, "lowest_empty": -3.14}, "HSE06-D3(BJ)": {"highest_filled": -8.05, "lowest_empty": -2.73}}, "dipole_e_Å": -0.64}, {"state": "the path's start", "is": "a minimum", "energy_eV": 0.15, "lengths_Å": {"H124–Br128": 4.02, "O121–H124": 1.03, "Hf107–Br128": 2.91, "Hf126–Br128": 2.86}, "other_bonds_since_the_reactants": "H119–O121 formed, and O116–H119 parted"}, {"state": "the saddle", "is": "a saddle", "energy_eV": 2.0, "lengths_Å": {"H124–Br128": 1.44, "O121–H124": 2.74, "Hf107–Br128": 3.05, "Hf126–Br128": 3.85}, "angles_deg": {"O121–H124–Br128": 154, "Hf107–Br128–H124": 82, "Hf126–Br128–H124": 80}, "imaginary_wavenumber_per_cm": 156, "stiff_vibrations_per_cm": [2418, 3683, 3867], "bonded_neighbours_Å": {"Hf107": "O116 1.93, O83 1.97, O96 2.08, O109 2.12, O85 2.27, Br128 3.05", "O121": "H119 0.96, Hf98 1.97", "H124": "Br128 1.44", "Hf126": "O117 1.96, O114 2.01, O122 2.05, Br127 2.50, Br129 2.70", "Br128": "H124 1.44, Hf107 3.05"}, "bader_charges_e": {"Hf107": 2.66, "O121": -1.23, "H124": 0.23, "Hf126": 2.52, "Br128": -0.19}, "gap_eV": {"r²SCAN+rVV10": 4.5, "HSE06-D3(BJ)": 5.47}, "dipole_e_Å": -0.28, "other_bonds_since_the_reactants": "H119–O121 formed, and O116–H119 parted"}, {"state": "the path's end", "is": "a minimum", "energy_eV": 1.9, "lengths_Å": {"H124–Br128": 1.51, "O121–H124": 3.67, "Hf107–Br128": 2.97, "Hf126–Br128": 3.75}, "stiff_vibrations_per_cm": [1724, 3700, 3867], "bonded_neighbours_Å": {"Hf107": "O116 1.93, O83 1.99, O96 2.08, O109 2.12, O85 2.29, Br128 2.97", "O121": "H119 0.96, Hf98 1.97", "H124": "Br128 1.51", "Hf126": "O117 1.94, O114 2.01, O122 2.04, Br127 2.50, Br129 2.75", "Br128": "H124 1.51, Hf107 2.97"}, "bader_charges_e": {"Hf107": 2.66, "O121": -1.23, "H124": 0.25, "Hf126": 2.52, "Br128": -0.31}, "gap_eV": {"r²SCAN+rVV10": 4.54, "HSE06-D3(BJ)": 5.64}, "dipole_e_Å": -0.29, "other_bonds_since_the_reactants": "H119–O121 formed, and O116–H119 parted"}, {"state": "the surface after the step", "is": "a minimum", "stiff_vibrations_per_cm": [3690, 3860], "bonded_neighbours_Å": {"Hf107": "O116 1.94, O83 1.95, O96 2.08, O109 2.13, O85 2.25, O114 2.69", "O121": "H119 0.96, Hf98 1.97", "Hf126": "O117 1.96, O114 2.01, O122 2.07, Br127 2.49, Br129 2.68"}, "bader_charges_e": {"Hf107": 2.67, "O121": -1.23, "Hf126": 2.51}, "gap_eV": {"r²SCAN+rVV10": 4.44, "HSE06-D3(BJ)": 5.47}, "band_edges_from_the_vacuum_eV": {"r²SCAN+rVV10": {"highest_filled": -7.2, "lowest_empty": -2.76}, "HSE06-D3(BJ)": {"highest_filled": -7.86, "lowest_empty": -2.39}}, "dipole_e_Å": -0.3, "other_bonds_since_the_reactants": "H119–O121 formed, and O116–H119 parted"}, {"state": "the leaving gas", "is": "a molecule of HBr", "lengths_Å": {"H124–Br128": 1.42}, "stiff_vibrations_per_cm": [2637], "bonded_neighbours_Å": {"H124": "Br128 1.42", "Br128": "H124 1.42"}, "bader_charges_e": {"H124": 0.13, "Br128": -0.13}, "homo_lumo_gap_eV": {"r²SCAN+rVV10": 6.8, "HSE06-D3(BJ)": 7.32}}]}, "structures": {"about": "Positions in Å of the reacting groups and the atoms that hold them, with the vacuum along +z. The slab is periodic in its plane, so two bonded atoms may be printed a cell apart. The minima and saddles are r²SCAN+rVV10's.", "the path's start": "O83 0.36 9.88 13.62; O85 -2.37 10.93 13.98; O96 0.56 12.45 14.90; Hf98 2.61 12.95 14.73; Hf107 -0.56 10.72 15.25; O109 -1.55 8.82 15.34; O114 -1.90 12.97 15.64; O116 1.11 10.02 16.08; O117 -4.47 13.60 16.10; H119 3.18 11.95 17.24; O121 2.36 12.12 16.76; O122 -2.98 15.75 16.79; H124 1.84 11.24 16.66; Hf126 -2.91 13.72 17.32; Br127 -4.03 13.68 19.57; Br128 -2.02 11.03 17.74; Br129 -0.36 14.42 17.86", "the saddle": "O83 0.39 9.87 13.57; O85 -2.35 10.95 14.02; O96 0.49 12.46 14.98; Hf98 2.59 12.96 14.89; Hf107 -0.44 10.62 15.20; O109 -1.56 8.83 15.41; O114 -2.02 12.96 15.88; O116 1.16 9.92 16.02; O117 -4.54 13.71 16.12; H119 3.20 12.73 17.40; O121 2.44 12.95 16.86; O122 -3.11 16.01 16.84; H124 0.18 11.93 18.03; Hf126 -2.99 14.01 17.29; Br127 -3.88 13.22 19.49; Br128 -0.85 10.94 18.20; Br129 -0.45 14.62 17.93", "the path's end": "O83 0.39 9.89 13.58; O85 -2.34 10.97 14.02; O96 0.51 12.47 15.03; Hf98 2.61 12.99 14.87; Hf107 -0.43 10.63 15.23; O109 -1.55 8.83 15.41; O114 -2.04 13.00 15.87; O116 1.18 9.92 16.03; O117 -4.57 13.70 16.14; H119 3.26 12.99 17.40; O121 2.63 13.40 16.79; O122 -3.09 16.00 16.86; H124 -0.63 12.38 18.14; Hf126 -3.04 14.01 17.29; Br127 -3.90 13.31 19.53; Br128 -1.06 10.93 18.12; Br129 -0.41 14.44 17.99"}, "notes_on_the_results": {"doubts": ["By the path's start, O116–H119 parted too. The equation doesn't show that, and the energies include it.", "Another proposed path, which might be lower, came to nothing in DFT. The path has a hump, at which no saddle was found.", "At the saddle none of the step's own bonds is clearly forming or breaking: each is either well beyond a bond's length or little changed by the unstable mode, in which H124 moves most. So it's either a very loose saddle or that of another motion on the way, such as a group's turning. Values that rest on it are this path's, and a better path may lie lower.", "This path's product lies 0.6 eV above the lowest that was found in r²SCAN+rVV10, so the rise to it is this path's alone, and the step's may be far lower."]}, "run_times": ["search for the lowest product with the learned potential PET-MAD and D3(BJ), 2 runs (129 to 131 atoms): 414 to 481 s each on 16 vCPUs (AMD EPYC, Intel Xeon).", "first guesses at the step's saddles with the learned potential PET-MAD and D3(BJ), 2 runs (129 to 131 atoms): 442 to 493 s each on 16 vCPUs (AMD EPYC, Intel Xeon).", "relaxations with a learned potential, and not DFT, 2 runs (127 to 129 atoms): 19 to 35 s each on one shared H100.", "checks of the proposed structures with the learned potential PET-MAD and D3(BJ), 3 runs (129 to 131 atoms): 37 to 92 s each on 8 vCPUs (AMD EPYC, Intel Xeon).", "r²SCAN+rVV10 relaxation in our DFT code, with the learned potential PET-MAD choosing the steps, 12 runs (126 to 129 atoms): 44 to 102 s each on 16 vCPUs (AMD EPYC, Intel Xeon).", "r²SCAN+rVV10 single point in our DFT code, with a search for lower electronic states, 17 runs (126 to 129 atoms): 99 to 688 s each on 16 vCPUs (AMD EPYC, Intel Xeon).", "r²SCAN+rVV10 relaxation of a molecule in our DFT code, with the learned potential PET-MAD choosing the steps, 2 runs (2 to 5 atoms): 23 to 29 s each on 8 vCPUs (AMD EPYC).", "r²SCAN+rVV10 single point of a molecule in our DFT code, with a search for lower electronic states, 2 runs (2 to 5 atoms): 21 to 39 s each on 8 vCPUs (AMD EPYC, Intel Xeon).", "relaxations with the learned potential PET-MAD and D3(BJ), 2 runs (127 to 129 atoms): 59 to 84 s each on 16 vCPUs (Intel Xeon).", "search for the step's paths with the learned potential PET-MAD and D3(BJ) (129 atoms): 4,910 s on 16 vCPUs (AMD EPYC).", "searches for saddles and their ends with a learned potential, and not DFT, 3 runs (129 atoms): 13 to 304 s each on one shared H100.", "turning groups about their bonds, with no energies: 2 s on 4 vCPUs (AMD EPYC).", "r²SCAN+rVV10 search for saddles and their ends in our DFT code, with the learned potential PET-MAD choosing the steps (129 atoms): 3,119 s on 16 vCPUs (AMD EPYC).", "rev-vdW-DF2 single point in our DFT code, with a search for lower electronic states, 2 runs (127 to 129 atoms): 91 to 131 s each on 16 vCPUs (AMD EPYC).", "RPBE single point in our DFT code, with a search for lower electronic states, 2 runs (127 to 129 atoms): 87 to 212 s each on 16 vCPUs (AMD EPYC, Intel Xeon).", "HSE06-D3(BJ) single point in our DFT code, with a search for lower electronic states (127 atoms): 1,854 s on 16 vCPUs (Intel Xeon).", "ωB97M-V single point in our DFT code, with a search for lower electronic states (127 atoms): 2,162 s on 16 vCPUs (AMD EPYC).", "rev-vdW-DF2 single point of a molecule in our DFT code, with a search for lower electronic states (2 atoms): 11 s on 8 vCPUs (AMD EPYC).", "RPBE single point of a molecule in our DFT code, with a search for lower electronic states (2 atoms): 7 s on 8 vCPUs (AMD EPYC).", "HSE06-D3(BJ) single point of a molecule in our DFT code, with a search for lower electronic states (2 atoms): 11 s on 8 vCPUs (AMD EPYC).", "ωB97M-V single point of a molecule in our DFT code, with a search for lower electronic states (2 atoms): 28 s on 8 vCPUs (AMD EPYC).", "HSE06-D3(BJ) single point in our DFT code, with a search for lower electronic states (129 atoms): 22 s on one H200.", "ωB97M-V single point in our DFT code, with a search for lower electronic states (129 atoms): 68 s on one H200.", "rev-vdW-DF2 single points on 3 structures in our DFT code, with a search for lower electronic states (129 atoms): 457 s on 16 vCPUs (Intel Xeon).", "RPBE single points on 3 structures in our DFT code, with a search for lower electronic states (129 atoms): 188 s on 16 vCPUs (AMD EPYC).", "HSE06-D3(BJ) single points on 3 structures in our DFT code, with a search for lower electronic states (129 atoms): 6,077 s on 16 vCPUs (Intel Xeon).", "ωB97M-V single points on 3 structures in our DFT code, with a search for lower electronic states (129 atoms): 6,956 s on 16 vCPUs (AMD EPYC).", "r²SCAN+rVV10 force constants by finite differences in our DFT code, 4 runs (127 to 129 atoms): 817 to 1,772 s each on 16 vCPUs (AMD EPYC, Intel Xeon).", "r²SCAN+rVV10 force constants by finite differences in our DFT code (2 atoms): 22 s on 8 vCPUs (AMD EPYC)."]}